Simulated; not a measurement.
{"formula": "La2Hf2O7", "space_group": "Fd-3m", "property": "the phonon spectrum, its stability, and the vibrational entropy and zero-point energy", "method": {"name": "harmonic phonons, starting from the crystal as relaxed in r²SCAN", "program": "dft", "settings": {"functional": "PBEsol"}, "run_in": "PBEsol", "as_run": ["The crystal was first relaxed again in that method, from 14.21 to 13.96 Å³ per atom.", "The LO–TO splitting is from Born charges and ε∞ found by perturbation theory with PBEsol."], "by_quantity": ["standard entropy: PBEsol, harmonic, at 298 K, on the crystal relaxed again in that", "heat capacity: PBEsol, harmonic, at constant volume, at 298 K, on the crystal relaxed again in that", "highest phonon at Γ without LO–TO splitting: PBEsol, harmonic, on the crystal relaxed again in that"], "in_general": "Force constants come from frozen waves, after relaxing the crystal again if the functional is another, and the LO–TO splitting from Born charges. Anharmonicity is left out, so a structure that heat keeps stable can have imaginary modes. Soft modes depend strongly on the cell, and therefore on the functional. Nine in ten simple crystals' entropies lie within 6% of measured ones (76 tests; CRC Handbook; Robie and Hemingway, 1995). The DFT code gives the forces and Born charges. Our own scripts find the force constants and frequencies at the calculated wavevectors. phonopy interpolates between them, and the scripts sum over its modes."}, "notes": ["Harmonic phonons with PBEsol, by frozen waves at 3 distinct wavevectors, interpolated by phonopy from a superlattice that is at least 15 Å across. The crystal was first relaxed again in that method, from 14.21 to 13.96 Å³ per atom. The LO–TO splitting is from Born charges and ε∞ found by perturbation theory with PBEsol.", "Dispersion: every mode's frequency in cm⁻¹ along three lines from Γ, in the reciprocal axes of the conventional cell, up to the wave that doubles the primitive cell. A point with * is interpolated. At ζ = 0 the modes have the field of a long wave along that line."], "structure": {"origin_choice": 2, "cell": {"a": 10.773}, "sites": [["La", "16c", 0, 0, 0], ["Hf", "16d", 0.5, 0.5, 0.5], ["O", "8a", 0.125, 0.125, 0.125], ["O", "48f", 0.42, 0.125, 0.125]], "relaxed_in": "r²SCAN", "starting_structure": "a calculated one from the Materials Project"}, "values": {"has_no_imaginary_phonon_by_PBEsol": true, "lowest_optical_phonon_at_Γ_(negative_if_imaginary)_by_PBEsol_in_cm⁻¹": 53, "highest_phonon_at_Γ_without_the_LO_shift_by_PBEsol_in_cm⁻¹": 747, "lowest_phonon_among_the_waves_that_double_the_cell_(negative_if_imaginary)_by_PBEsol_in_cm⁻¹": 54, "most_imaginary_phonon_(negative_or_0_if_there_is_none)_by_PBEsol_in_cm⁻¹": 0, "top_of_the_phonon_spectrum_by_PBEsol_in_cm⁻¹": 751, "mean_phonon_frequency_by_PBEsol_in_cm⁻¹": 304, "ratio_of_the_lowest_phonon_gap's_upper_edge_to_its_lower_(1_if_there_is_no_gap)_by_PBEsol": 1.08, "zero-point_energy_by_PBEsol_in_meV_per_atom": 56.6, "vibrational_entropy_at_298_K_by_PBEsol_in_J/(K·mol_of_atoms)": 23.5, "harmonic_heat_capacity_at_298_K_by_PBEsol_in_J/(K·mol_of_atoms)": 20.3}, "notes_on_the_results": {"notes": ["Structure in PBEsol: {\"group\": \"Fd-3m\", \"origin\": 2, \"cell\": {\"a\": 10.709}, \"sites\": [[\"La\", \"16c\", 0, 0, 0], [\"Hf\", \"16d\", 0.5, 0.5, 0.5], [\"O\", \"8a\", 0.125, 0.125, 0.125], [\"O\", \"48f\", 0.4186, 0.125, 0.125]]} Neighbours: La has 8 O (2 at 2.32 and 6 at 2.62 Å, the nearest two 180° apart). Hf has 6 O at 2.08 Å [HfO₆ octahedron, angles 83 to 97°]. O1 has 4 La at 2.32 Å. O2 has 2 Hf at 2.08 Å (131° apart) and 2 La at 2.62 Å. The shortest La–La distance is 3.79 Å, La–Hf 3.79 Å and Hf–Hf 3.79 Å.", "Stability: no mode is imaginary at the wavevectors that were calculated, and the interpolation finds none between them, though it can miss a weak instability to a uniform strain.", "At Γ the optical modes are at 53 (×3), 84 (×3), 88 (×2), 101 (×3), 126 (×2), 133 (×3), 163 (×3), 201, 224 (×3), 242 (×3), 259, 274 (×3), 287 (×3), 299 (×3), 313 (×2), 313 (×2), 347, 355 (×3), 385 (×3), 480, 491 (×3), 506 (×3), 560 (×3), 578 (×3) and 747 (×3) cm⁻¹. That is without the field of a longitudinal wave, which raises no mode above the highest. The whole spectrum's top is 751 cm⁻¹.", "On the zone's boundary, where a wave doubles the cell, the lowest mode at each point is 54 cm⁻¹ at L and 62 cm⁻¹ at X. The softest has 100% of its kinetic energy on La, and moves the atoms mostly across the wavevector. La moves furthest.", "Branches, with each element's share of their kinetic energy: 50 from 0 to 433 cm⁻¹ (53% O, 24% La, 24% Hf); 6 from 470 to 514 cm⁻¹ (96% O); 6 from 559 to 583 cm⁻¹ (100% O); 4 from 637 to 751 cm⁻¹ (98% O). The widest gap between them spans 54 cm⁻¹. The lowest gap runs from 433 to 470 cm⁻¹, and the frequency of its upper edge is 1.08 times that of its lower edge.", "The mean frequency is 304 cm⁻¹. By element it is 128 for La, 155 for Hf and 397 for O. At 298 K the root-mean-square displacement along one axis is 0.081 Å for La, 0.059 Å for Hf and 0.082 Å for O.", "The zero-point energy is 56.6 meV per atom, and the vibrational free energy, with it, is 22 meV per atom at 298 K, −78 at 600 K and −267 at 1000 K. At 298 K the entropy is 23.5 and the heat capacity at constant volume 20.3 J/(K·mol of atoms), which is 81% of 3R. These leave out anharmonicity and thermal expansion.", "Along (ζ, 0, 0), ζ = 0: 0 (×3), 53 (×3), 84 (×2), 86, 88 (×2), 101 (×3), 126 (×2), 133 (×2), 140, 163 (×2), 190, 201, 224 (×2), 224, 242 (×3), 259, 274 (×3), 287 (×2), 299 (×3), 313 (×2), 313 (×2), 347, 353, 355 (×2), 385 (×3), 433, 480, 491 (×2), 506 (×3), 560 (×3), 578 (×3), 637, 747 (×3); ζ = 1/2*: 47 (×2), 62, 62 (×2), 85, 89 (×2), 90, 102, 103, 110 (×2), 120, 131 (×2), 135, 140, 157 (×2), 158, 187, 194, 195 (×2), 219, 238, 240, 253 (×2), 268, 272, 284 (×2), 290 (×2), 303, 308 (×2), 311, 313, 316, 359 (×2), 361, 363, 380 (×2), 386, 414, 479 (×2), 500, 504 (×2), 512, 563, 567 (×2), 575, 582 (×2), 651, 735, 747 (×2); ζ = 1: 62 (×2), 75 (×2), 79 (×2), 83 (×2), 120 (×2), 125 (×2), 133 (×2), 140 (×2), 145 (×2), 146 (×2), 180 (×2), 180 (×2), 198 (×2), 230 (×2), 246 (×2), 251 (×2), 285 (×2), 294 (×2), 306 (×2), 311 (×2), 343 (×2), 351 (×2), 374 (×2), 377 (×2), 391 (×2), 470 (×2), 500 (×2), 513 (×2), 570 (×2), 574 (×2), 583 (×2), 696 (×2), 748 (×2).", "Along (ζ, ζ, 0), ζ = 0: as above; ζ = 1/2*: 57, 58, 65, 68, 76, 85, 87, 90, 98, 104, 112, 119, 119, 130, 132, 140, 142, 145, 152, 158, 168, 177, 181, 188, 198, 224, 230, 232, 246, 259, 264, 270, 270, 278, 286, 289, 294, 297, 322, 322, 330, 334, 356, 361, 364, 370, 375, 380, 386, 402, 474, 475, 502, 504, 508, 509, 562, 569, 573, 579, 579, 582, 660, 726, 746, 750; ζ = 1: 62 (×2), 75 (×2), 79 (×2), 83 (×2), 120 (×2), 125 (×2), 133 (×2), 140 (×2), 145 (×2), 146 (×2), 180 (×2), 180 (×2), 198 (×2), 230 (×2), 246 (×2), 251 (×2), 285 (×2), 294 (×2), 306 (×2), 311 (×2), 343 (×2), 351 (×2), 374 (×2), 377 (×2), 391 (×2), 470 (×2), 500 (×2), 513 (×2), 570 (×2), 574 (×2), 583 (×2), 696 (×2), 748 (×2).", "Along (ζ, ζ, ζ), ζ = 0: as above; ζ = 1/4*: 41 (×2), 53, 64 (×2), 80, 87 (×2), 91 (×2), 99, 103, 113 (×2), 133 (×2), 136 (×2), 151, 161 (×2), 181, 197, 200 (×2), 227, 232, 245, 254 (×2), 276 (×2), 285, 286, 288 (×2), 290 (×2), 310 (×2), 327 (×2), 351, 358 (×2), 363, 381 (×2), 386, 417, 482 (×2), 496, 506 (×2), 508, 560, 566 (×2), 578, 580 (×2), 644, 741, 746 (×2); ζ = 1/2: 54, 64 (×2), 66 (×2), 89 (×2), 95 (×2), 96, 119, 123 (×2), 131 (×2), 132, 155 (×2), 155 (×2), 156, 168, 189 (×2), 193, 216, 221, 240 (×2), 252, 267, 279 (×2), 283 (×2), 294, 297 (×2), 302 (×2), 351 (×2), 352, 362 (×2), 371 (×2), 372, 388, 405, 472 (×2), 504, 506 (×2), 511, 559, 574 (×2), 578, 579 (×2), 654, 734, 746 (×2)."]}, "run_times": {"this_calculation": ["PBEsol single point, 9 runs (22 atoms): from 8 s (3×3×3 k-mesh) to 64 s (4×4×4 k-mesh) on 4 vCPUs (Intel Xeon), summing to 7.0 min.", "PBEsol single point, 13 runs (44 atoms, 32 k-points): 20 to 72 s each on 16 vCPUs, summing to 7.1 min.", "PBEsol relaxation (22 atoms, 3×3×3 k-mesh, 6 steps): 14 s on 4 vCPUs (Intel Xeon).", "PBEsol single point with band energies, 2 runs (22 atoms, 3×3×3 k-mesh): 8 s (bands at 5 k-points) and 19 s (bands at 20 k-points) on 4 vCPUs (Intel Xeon).", "PBEsol DFPT permittivity and Born charges with their ground state (22 atoms, 3×3×3 k-mesh, further k-points of its own for the field's response): 18 s on 4 vCPUs (Intel Xeon).", "phonopy, phonon spectrum and thermal properties from given force constants (22 atoms): 3 s on 4 vCPUs (AMD EPYC).", "phonopy, phonon dispersion from given force constants (22 atoms): 1 s on 4 vCPUs (AMD EPYC).", "Together these used 2.4 vCPU-hours."]}}